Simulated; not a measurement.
{"formula": "C16H10N4O5", "space_group": "C2/c", "property": "relaxed structure and formation energy", "method": {"name": "r²SCAN+rVV10", "program": "dft", "known_error": "On molecular and organic crystals with hydrogen in our tests, none with a Hubbard U, it put 14 formation energies 0.1 eV per atom below their measured enthalpies, and made volumes 5% too small, on average. Its competing phases and elements may have used any of our builds. Put on one zero, their energies agreed within 0.13 meV per atom in nine of ten, but about one magnetic run in fifty ended in another state."}, "notes": ["The hull is built from a list of measured and predicted phases of these elements, in the same method. Most of those were relaxed by a learned potential and then loosely by DFT, which in a few left the potential's cell as it was.", "The formation energy leaves out zero-point energy, which matters with so much hydrogen, and in our tests those of compounds rich in N–H bonds lay 0.06 to 0.19 eV per atom below their measured enthalpies.", "The cohesive energy is relative to free atoms, and not to free molecules.", "An organic compound can lie far above the hull and still keep, since its bonds change only over high barriers.", "The groups are judged by their atoms' distances, and leave out bonds to metals.", "A label such as C1 counts that element's sites, in the structure's order.", "The formation energy is relative to graphite, H₂ molecules, O₂ molecules and N₂ molecules.", "Our list of phases has no other structure of this formula, so none was compared.", "In a crystal of molecules, the gap in r²SCAN+rVV10 was typically 35 to 45% narrower than by G₀W₀ in our tests."], "structure": {"cell": {"a": 11.259, "b": 10.313, "c": 11.608, "beta": 108.63}, "sites": [["C", "8f", 0.0304, 0.096, 0.3867], ["C", "8f", 0.0673, 0.2756, 0.5349], ["C", "8f", 0.0683, 0.0216, 0.8529], ["C", "8f", 0.1025, 0.1513, 0.4963], ["C", "8f", 0.175, 0.0858, 0.927], ["C", "8f", 0.2093, 0.0875, 0.5724], ["C", "8f", 0.2237, 0.3519, 0.3139], ["C", "8f", 0.2448, 0.0319, 0.0362], ["H", "8f", 0.0547, 0.1437, 0.1681], ["H", "8f", 0.0884, 0.3702, 0.1595], ["H", "8f", 0.1276, 0.4096, 0.6708], ["H", "8f", 0.1716, 0.4197, 0.9076], ["H", "8f", 0.2017, 0.1775, 0.8969], ["O", "4e", 0, 0.9128, 0.25], ["O", "8f", 0.0267, 0.3404, 0.0225], ["O", "8f", 0.1271, 0.4165, 0.2397], ["N", "8f", 0.145, 0.3204, 0.6419], ["N", "8f", 0.2471, 0.2607, 0.7196]], "relaxed_in": "r²SCAN+rVV10", "before_relaxation": {"source": "a measured one from the Crystallography Open Database", "space_group": "C2/c", "cell": {"a": 11.559, "b": 10.42, "c": 11.857, "beta": 109.95}, "sites": [["C", "8f", 0.0299, 0.0965, 0.3862], ["C", "8f", 0.0673, 0.2746, 0.5339], ["C", "8f", 0.0676, 0.0188, 0.853], ["C", "8f", 0.1018, 0.1507, 0.4955], ["C", "8f", 0.173, 0.082, 0.9263], ["C", "8f", 0.2072, 0.0881, 0.5709], ["C", "8f", 0.2261, 0.352, 0.3156], ["C", "8f", 0.2426, 0.0294, 0.0349], ["H", "8f", 0.0413, 0.1369, 0.1626], ["H", "8f", 0.1051, 0.3822, 0.1763], ["H", "8f", 0.1269, 0.3924, 0.6615], ["H", "8f", 0.1874, 0.4284, 0.916], ["H", "8f", 0.1963, 0.1597, 0.9018], ["O", "4e", 0, 0.9154, 0.25], ["O", "8f", 0.0248, 0.3379, 0.0244], ["O", "8f", 0.1297, 0.4173, 0.2421], ["N", "8f", 0.1439, 0.318, 0.6399], ["N", "8f", 0.2463, 0.2584, 0.7184]]}}, "values": {"formation_energy_eV_per_atom": -0.246, "energy_above_hull_meV_per_atom": 244, "cohesive_energy_eV_per_atom": 5.39, "band_gap_eV": 2.67, "gap_is_direct": false, "least_direct_gap_eV": 2.77, "density_g_per_cm3": 1.76, "volume_Å3_per_atom": 9.12, "magnetic_order": "none", "covalent_groups_of_non_metals_per_formula_unit": {"C16H10N4O5": 1}, "dimensions_of_bonding": 0, "is_polar": false, "nearest_neighbours_Å": {"H–O": 1.01, "H–N": 1.02, "C–H": 1.08, "C–O": 1.25, "C–N": 1.3, "C–C": 1.38}, "neighbours": {"C1, C5 and C8": "1 H at 1.08 Å and 2 C at 1.38 to 1.40 Å (C–C–C 118 to 120°)", "C2 and C7": "1 O at 1.25 to 1.33 Å, 1 N at 1.30 to 1.35 Å and 1 C at 1.44 to 1.45 Å", "C3": "1 O at 1.38 Å and 2 C at 1.38 and 1.40 Å", "C4 and C6": "3 C at 1.39 to 1.45 Å", "H1, H4 and H5": "1 C at 1.08 Å", "H2": "1 O at 1.01 Å, facing 1 O at 1.55 Å (O–H···O 163°)", "H3": "1 N at 1.02 Å, facing 1 O at 1.96 Å (N–H···O 170°)", "O1": "2 C at 1.38 Å (121° apart)", "O2": "1 C at 1.25 Å", "O3": "1 H at 1.01 Å and 1 C at 1.33 Å", "N1": "1 H at 1.02 Å, 1 C at 1.35 Å and 1 N at 1.36 Å (C–N–N 128°)", "N2": "1 C at 1.30 Å and 1 N at 1.36 Å (C–N–N 117°)"}, "lowest_mixture_of_other_formulas": [{"formula": "C", "share_of_atoms": 0.404}, {"formula": "NH4HCO3", "space_group": "Pccn", "share_of_atoms": 0.357, "formation_energy_eV_per_atom": -0.965, "structure_is_from": "the Materials Project"}, {"formula": "NH4CH2O2N", "space_group": "Ibam", "share_of_atoms": 0.196, "formation_energy_eV_per_atom": -0.731, "structure_is_from": "the Materials Project"}, {"formula": "N2", "space_group": "P4_2/mnm", "share_of_atoms": 0.043, "formation_energy_eV_per_atom": -0.047, "structure_is_from": "the Materials Project"}], "energy_above_that_mixture_meV_per_atom": 244}, "measured": ["Measured at an unlisted temperature: a = 11.559 Å, b = 10.420 Å, c = 11.857 Å and β = 109.95° (Jin et al., Dalton transactions, 2012; COD 7020193). The relaxed volume is 4.9% smaller. In the measured cell, the relaxed fractional coordinates put every atom but H within 0.05 Å of its measured place, and every H within 0.26 Å. A measured place of H is often rough, above all where it was found with X-rays, which hardly see H and put it too near the atom that it is bonded to."], "notes_on_the_results": {"notes": ["DFT reaches this structure both by itself and after a learned potential has taken the relaxation's first steps. No distortion of lower symmetry was looked for, except any that an order of spins or orbitals brings, so the crystal may be unstable against one.", "The strongest bonds, judged by their lengths, form separate C₁₆H₁₀O₅N₄ groups, and the shortest contact between those is H–O at 1.55 Å. Between atoms other than H it is O–O at 2.54 Å.", "No moments survive from a start with parallel spins.", "The band gap is indirect, from the zone-boundary point k = (1, 0, 0) to Γ. The least direct gap lies at the zone-boundary point k = (1, 0, 0). Here k is in the reciprocal axes of the conventional cell."]}, "run_times": {"relaxation_and_ground_state": ["The learned potential PET-MAD, first guess at the structure, which DFT may not use (70 atoms): 39 s on 4 vCPUs (AMD EPYC).", "r²SCAN+rVV10 single point, 2 runs (70 atoms, 16 k-points, spin-polarised): 22 s each on 16 vCPUs (Intel Xeon).", "r²SCAN+rVV10 relaxation, 4 runs (70 atoms): from 26 s (64 k-points, 2 steps) to 72 s (16 k-points, 17 steps) on 16 vCPUs (Intel Xeon), summing to 2.7 min.", "r²SCAN+rVV10 single point with band energies, 2 runs (70 atoms, 18 k-points): 16 s (bands at 10 k-points) and 46 s (bands at 52 k-points) on 16 vCPUs (Intel Xeon).", "Together these used 74 vCPU-minutes."]}}